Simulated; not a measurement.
{"material": "amorphous SiO₂/largely crystalline HfO₂ with an oxide layer of 75% Ba and 25% Rb", "family": "dipole layers between amorphous silica and largely crystalline hafnia", "design": {"dopant": "Ba", "codopant": "Rb", "share": 25}, "added_cations_1e14_per_cm2": {"Ba": 5.44, "Rb": 1.81}, "method": "Learned potentials made this structure. NEP89 quenched the two films, and PET-MAD relaxed them, and then, with every mass set to 25 u, melted the middle of the stack at 5000 K, held it at 3200 K for 4.5 ps, cooled it to 1400 K in 9 ps and then to 100 K, and relaxed it. r²SCAN at 500 eV (PAW, Γ point, dipole correction) then relaxed it for up to 12 steps, towards 0.12 eV/Å. Atoms tagged 0 stayed where the potentials put them, and those tagged 2 moved as one body. The undoped stacks' and crystalline oxides' values were calculated beforehand in the DFT code, with the same PAW files. A threshold shift is the vacuum step of a blank, which is the same stack with a layer of HfO₂, less this stack's.", "check_against_measurements": "This method missed its check: for six elements, differences between mean shifts were 0.32 V off, where 0.25 was allowed and predicting no change gives 0.44. That supports a large change's direction, and not its size. The other quantities are unchecked. No measured shift was compared for Ba. No measured shift was compared for Rb.", "limits": "There is no silicon channel, gate metal or fixed charge, and the layer was put at the interface by hand. The potentials have no explicit long-range electrostatics. PET-MAD's energies favour large dipoles more than r²SCAN's do, so it probably exaggerates differences between layers. The slab's free faces can set its gap. The melt's height is fixed by an assumed volume for each oxide, which the added thickness mostly repeats.", "note": "This is one small glass. Its step scatters from glass to glass by 0.6 to 1.2 V, depending on the layer, so only the mean of many is a prediction. A state's shares are as the DFT code divides it among the atoms, and another division would give other shares.", "zero_of_the_shifts": "The blank only adds HfO₂ to HfO₂, which should shift nothing, yet its vacuum step lies 0.26 ± 0.05 V from that of the stack with no layer, for an unknown cause. So the zero of these shifts is unsure by about that much, and those from the blank were mostly more negative than the measured ones.", "threshold_shift_of_all_cells_V": {"mean": -1.419, "standard_error": 0.091, "cells": 123, "mean_from_the_stack_with_no_layer": -1.155}, "r2SCAN": {"vacuum_step_hafnia_less_silica_eV": -0.046, "slab_gap_eV": 3.905, "highest_filled_state_shares": {"O": 0.92, "Si": 0.01, "Hf": 0.02, "Ba": 0.04, "Rb": 0.0}, "lowest_empty_state_shares": {"O": 0.67, "Si": 0.31, "Hf": 0.0, "Ba": 0.01, "Rb": 0.01}, "threshold_shift_V": -1.371, "largest_force_left_eV_per_angstrom": 0.112, "dopants": {"Ba": {"effective_coordination_number": 5.54, "oxygen_bond_angstrom": 2.706, "share_of_its_oxygens_on_Si": 0.42, "share_of_its_oxygens_on_Hf": 0.62}, "Rb": {"effective_coordination_number": 7.5, "oxygen_bond_angstrom": 2.915, "share_of_its_oxygens_on_Si": 0.78, "share_of_its_oxygens_on_Hf": 0.22}}, "Si_O_Si_bridges": 45, "oxygens_on_one_Si": 7, "O_O_bonds": 0}, "structure_from_the_learned_potentials": {"cell_angstrom": [10.5, 10.5, 30.0], "elements": "O O O O O O Si O O O O O Si Si O O Si O O Si O O Si Si O O O Si O Si Si O O O O O Si O O O Si O O Si Si Si O Si Si Si Si Si O O Si Si O O O O O Si O O Si O O O O O O O Hf O Hf Hf O Hf Hf Hf O Hf O O O O O O O Hf Hf O Hf Hf O O O O Hf O O O Hf O O O O Hf O O O O O Hf O O O Hf Hf Hf O Hf O O O Hf Hf O O O O O O O O O O Hf Hf O O O Hf O O O O Ba Rb Ba O Rb O Ba Ba Ba O O Ba", "tags": "110111010000111101000011111101010110011010100010111110011111100110000001211121212222122121212111212211212112111221112111122221221122122221211122111111111111111", "positions_angstrom": [[8.469, 6.65, 10.489], [3.028, 10.133, 13.123], [5.738, 10.232, 6.325], [2.157, 3.128, 15.084], [4.12, 0.705, 10.905], [4.998, 2.592, 9.318], [6.43, 6.566, 7.554], [2.337, 7.536, 13.3], [1.25, 0.537, 7.438], [0.655, 1.933, 5.318], [3.642, 8.702, 6.764], [6.142, 5.999, 9.075], [7.023, 3.626, 12.663], [4.168, 7.227, 10.63], [10.059, 1.415, 9.144], [5.679, 10.087, 12.849], [0.728, 7.141, 7.954], [2.304, 1.943, 9.422], [9.621, 7.134, 5.408], [8.644, 1.46, 8.293], [10.139, 5.967, 7.712], [3.02, 0.403, 5.645], [1.298, 4.063, 14.123], [6.933, 5.831, 10.593], [0.464, 9.344, 13.552], [7.257, 4.293, 10.023], [8.312, 9.795, 13.324], [1.87, 6.324, 12.334], [0.461, 9.756, 5.213], [6.815, 9.33, 13.819], [0.999, 1.764, 8.475], [2.894, 6.32, 11.09], [2.16, 6.698, 7.302], [0.549, 7.319, 9.57], [5.531, 6.608, 11.236], [4.944, 6.432, 6.839], [1.363, 0.512, 5.822], [7.627, 2.079, 9.362], [8.523, 3.044, 12.447], [7.773, 0.113, 8.067], [3.88, 1.399, 9.464], [8.379, 9.39, 5.896], [6.501, 3.726, 14.162], [7.14, 9.61, 6.953], [4.124, 10.233, 6.703], [3.674, 7.267, 7.474], [6.103, 2.73, 11.637], [10.28, 2.947, 6.303], [2.042, 9.059, 13.857], [9.733, 9.843, 12.594], [9.675, 2.206, 13.247], [6.438, 2.913, 10.05], [2.292, 8.952, 15.418], [0.056, 8.493, 7.359], [9.87, 8.713, 5.906], [4.27, 10.064, 12.058], [7.144, 5.218, 12.227], [9.262, 1.997, 14.746], [2.281, 4.966, 13.116], [10.018, 0.902, 12.293], [0.284, 6.458, 11.917], [9.252, 5.818, 6.356], [8.962, 2.128, 6.841], [4.046, 8.677, 11.289], [9.926, 7.34, 10.778], [9.746, 4.379, 5.712], [3.961, 7.389, 9.069], [6.796, 8.162, 7.617], [7.65, 5.815, 6.761], [4.055, 0.388, 8.196], [0.745, 3.134, 7.618], [0.481, 3.169, 13.029], [5.192, 6.707, 23.257], [3.044, 2.275, 18.996], [3.33, 8.247, 20.437], [7.44, 8.405, 16.793], [5.192, 2.823, 24.73], [7.032, 8.163, 20.588], [3.442, 4.119, 24.36], [1.945, 0.52, 19.227], [1.692, 2.824, 24.733], [6.944, 9.37, 24.358], [10.442, 0.341, 22.972], [6.942, 2.87, 22.776], [9.124, 3.943, 20.044], [5.195, 8.076, 24.728], [5.192, 0.016, 24.782], [6.764, 7.745, 13.754], [3.44, 2.869, 22.776], [8.479, 5.572, 19.01], [3.442, 9.37, 24.358], [6.567, 9.922, 19.951], [6.94, 4.12, 24.36], [10.432, 2.612, 20.654], [5.156, 7.432, 20.957], [1.392, 4.015, 20.607], [3.442, 0.342, 22.968], [8.984, 9.269, 20.471], [8.69, 6.706, 23.258], [10.446, 8.12, 22.772], [2.19, 0.814, 17.236], [8.612, 1.649, 21.179], [10.443, 9.367, 24.359], [1.782, 1.526, 21.132], [3.444, 5.592, 22.971], [8.049, 4.931, 17.258], [7.222, 2.049, 18.927], [1.692, 6.706, 23.256], [4.651, 3.074, 16.7], [10.403, 1.209, 19.18], [9.059, 7.703, 16.078], [8.693, 8.075, 24.729], [8.692, 0.016, 24.787], [7.046, 3.068, 20.586], [10.492, 6.483, 19.084], [3.658, 9.932, 19.471], [10.443, 2.867, 22.778], [8.248, 0.358, 19.394], [10.403, 7.9, 20.634], [3.405, 3.076, 20.727], [2.12, 4.642, 17.647], [5.194, 1.456, 23.258], [3.444, 8.119, 22.774], [1.692, 5.265, 24.783], [5.192, 5.266, 24.785], [2.801, 2.817, 16.969], [1.692, 1.456, 23.26], [8.694, 2.825, 24.733], [7.433, 7.421, 18.707], [3.77, 4.858, 20.056], [8.689, 5.266, 24.786], [6.941, 5.592, 22.97], [1.752, 6.895, 21.138], [6.946, 8.12, 22.773], [1.692, 8.074, 24.727], [6.945, 0.344, 22.97], [1.693, 0.015, 24.786], [1.959, 5.534, 19.438], [10.441, 4.12, 24.362], [5.712, 7.423, 16.412], [6.749, 4.875, 19.886], [8.646, 6.791, 21.117], [8.694, 1.457, 23.261], [10.44, 5.592, 22.972], [5.223, 2.228, 21.08], [0.413, 5.164, 14.867], [3.055, 7.197, 18.77], [8.491, 5.672, 14.676], [10.11, 4.064, 10.358], [5.194, 5.454, 17.945], [9.752, 8.866, 11.286], [10.388, 0.033, 16.095], [1.286, 9.199, 19.983], [7.138, 2.21, 16.276], [5.003, 6.065, 13.976], [4.257, 9.637, 16.863], [8.127, 10.154, 17.572], [6.628, 9.87, 15.352], [0.996, 6.953, 16.52]]}, "structure_after_r2SCAN": {"cell_angstrom": [10.5, 10.5, 30.0], "elements": "O O O O O O Si O O O O O Si Si O O Si O O Si O O Si Si O O O Si O Si Si O O O O O Si O O O Si O O Si Si Si O Si Si Si Si Si O O Si Si O O O O O Si O O Si O O O O O O O Hf O Hf Hf O Hf Hf Hf O Hf O O O O O O O Hf Hf O Hf Hf O O O O Hf O O O Hf O O O O Hf O O O O O Hf O O O Hf Hf Hf O Hf O O O Hf Hf O O O O O O O O O O Hf Hf O O O Hf O O O O Ba Rb Ba O Rb O Ba Ba Ba O O Ba", "tags": "110111010000111101000011111101010110011010100010111110011111100110000001211121212222122121212111212211212112111221112111122221221122122221211122111111111111111", "positions_angstrom": [[8.444, 6.666, 10.49], [2.917, 10.12, 13.118], [5.738, 10.232, 6.325], [2.113, 3.273, 15.236], [4.068, 0.684, 10.923], [5.001, 2.564, 9.354], [6.43, 6.566, 7.554], [2.27, 7.547, 13.319], [1.25, 0.537, 7.438], [0.655, 1.933, 5.318], [3.642, 8.702, 6.764], [6.142, 5.999, 9.075], [7.0, 3.653, 12.711], [4.14, 7.224, 10.641], [10.059, 1.411, 9.14], [5.577, 10.093, 12.917], [0.728, 7.141, 7.954], [2.305, 1.944, 9.414], [9.621, 7.134, 5.408], [8.644, 1.46, 8.293], [10.139, 5.967, 7.712], [3.02, 0.403, 5.645], [1.227, 4.119, 14.217], [6.912, 5.836, 10.612], [0.368, 9.323, 13.637], [7.233, 4.294, 10.048], [8.212, 9.746, 13.316], [1.824, 6.331, 12.353], [0.461, 9.756, 5.213], [6.72, 9.336, 13.883], [0.999, 1.764, 8.475], [2.869, 6.318, 11.119], [2.16, 6.698, 7.302], [0.526, 7.34, 9.567], [5.502, 6.594, 11.234], [4.944, 6.432, 6.839], [1.363, 0.512, 5.822], [7.632, 2.092, 9.361], [8.499, 3.06, 12.532], [7.773, 0.113, 8.067], [3.873, 1.382, 9.481], [8.379, 9.39, 5.896], [6.457, 3.774, 14.205], [7.14, 9.61, 6.953], [4.124, 10.233, 6.703], [3.674, 7.267, 7.474], [6.108, 2.734, 11.675], [10.28, 2.947, 6.303], [1.959, 9.054, 13.902], [9.66, 9.831, 12.65], [9.614, 2.193, 13.353], [6.438, 2.903, 10.085], [2.235, 8.958, 15.463], [0.056, 8.493, 7.359], [9.87, 8.713, 5.906], [4.191, 10.053, 12.091], [7.128, 5.234, 12.246], [9.162, 1.964, 14.838], [2.202, 4.975, 13.153], [9.946, 0.897, 12.377], [0.249, 6.452, 11.906], [9.252, 5.818, 6.356], [8.962, 2.128, 6.841], [4.012, 8.669, 11.303], [9.902, 7.356, 10.781], [9.746, 4.379, 5.712], [3.961, 7.389, 9.069], [6.796, 8.162, 7.617], [7.65, 5.815, 6.761], [4.055, 0.388, 8.196], [0.745, 3.134, 7.618], [0.439, 3.138, 13.177], [5.151, 6.867, 23.428], [3.002, 2.417, 19.148], [3.285, 8.394, 20.587], [7.374, 8.511, 16.94], [5.151, 2.983, 24.901], [6.995, 8.311, 20.752], [3.401, 4.279, 24.531], [1.911, 0.66, 19.391], [1.651, 2.984, 24.904], [6.902, 9.53, 24.529], [10.401, 0.5, 23.143], [6.901, 3.029, 22.947], [9.084, 4.084, 20.219], [5.154, 8.235, 24.899], [5.151, 0.175, 24.953], [6.616, 7.751, 13.815], [3.399, 3.028, 22.946], [8.444, 5.702, 19.181], [3.401, 9.53, 24.529], [6.54, 10.082, 20.157], [6.899, 4.279, 24.531], [10.384, 2.742, 20.82], [5.115, 7.589, 21.107], [1.339, 4.149, 20.748], [3.401, 0.501, 23.139], [8.962, 9.396, 20.556], [8.649, 6.865, 23.429], [10.405, 8.28, 22.943], [2.152, 0.923, 17.386], [8.567, 1.778, 21.338], [10.402, 9.527, 24.53], [1.747, 1.671, 21.292], [3.402, 5.752, 23.142], [8.059, 5.061, 17.416], [7.184, 2.201, 19.078], [1.651, 6.865, 23.427], [4.601, 3.217, 16.845], [10.364, 1.347, 19.334], [8.97, 7.824, 16.172], [8.652, 8.234, 24.9], [8.651, 0.176, 24.958], [7.009, 3.203, 20.749], [10.45, 6.638, 19.237], [3.62, 10.047, 19.565], [10.402, 3.027, 22.949], [8.201, 0.499, 19.528], [10.372, 8.043, 20.808], [3.361, 3.214, 20.894], [2.075, 4.782, 17.797], [5.152, 1.616, 23.428], [3.402, 8.278, 22.944], [1.651, 5.425, 24.954], [5.151, 5.425, 24.956], [2.759, 2.948, 17.13], [1.651, 1.615, 23.431], [8.652, 2.985, 24.904], [7.372, 7.547, 18.858], [3.72, 4.996, 20.226], [8.648, 5.425, 24.957], [6.9, 5.751, 23.141], [1.718, 7.026, 21.299], [6.905, 8.28, 22.943], [1.651, 8.234, 24.898], [6.904, 0.503, 23.141], [1.652, 0.175, 24.956], [1.916, 5.668, 19.604], [10.4, 4.279, 24.533], [5.676, 7.509, 16.532], [6.714, 5.012, 20.051], [8.614, 6.945, 21.286], [8.653, 1.617, 23.432], [10.399, 5.752, 23.143], [5.181, 2.378, 21.236], [0.323, 5.246, 14.908], [3.007, 7.339, 18.919], [8.382, 5.743, 14.808], [10.075, 4.023, 10.464], [5.152, 5.594, 18.128], [9.739, 8.874, 11.32], [10.357, 0.091, 16.232], [1.274, 9.368, 20.234], [7.06, 2.27, 16.4], [4.914, 6.041, 14.042], [4.154, 9.704, 16.976], [8.019, 10.294, 17.695], [6.58, 9.91, 15.408], [0.88, 6.999, 16.655]]}, "run_times": ["melt and quench of 2 cells with the learned potential PET-MAD, 64 runs (159 atoms): 1,761 to 6,635 s each on 4 vCPUs (AMD EPYC, Intel Xeon).", "r²SCAN relaxation, 123 runs (159 atoms): 126 to 4,817 s each on 16 vCPUs (AMD EPYC, Intel Xeon).", "HSE06 single point, 4 runs (159 atoms): 655 to 1,001 s each on 16 vCPUs (Intel Xeon)."]}